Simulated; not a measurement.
{"formula": "Sr3Ga2P4", "space_group": "C2/c", "property": "point defect", "of": {"defect": "Ga on Sr's site", "site": ["Sr", "8f", 0.1235, 0.3712, 0.5393]}, "method": {"name": "DD-RSH-CAM supercell at one k-point, with the atoms held where r²SCAN left them after a search in PBEsol, and corrected for its size", "program": "VASP 6.6.1, with our DFT code for the band gap and the permittivities, and pydefect 0.10.1 for the correction", "known_error": "This sort of defect wasn't checked systematically, but donors' levels deeper than 0.1 eV were 0.4 eV from measured ones on average, and anion vacancies' 0.2 eV."}, "notes": ["Only the nearest neighbours are listed, so longer bonds may be left out.", "The remaining notes are on the crystal's structure and ground state.", "The gap in r²SCAN is typically 20 to 30% too narrow, by our tests."], "caution": "The crystal's structure or ground state is in some doubt; see the notes after the results.", "values": {"host_band_gap_eV": 1.94, "stable_charges": [1, -1], "transition_levels": [{"charges": "+1/-1", "above_valence_band_eV": 0.63, "below_conduction_band_eV": 1.31}]}, "structure": {"cell": {"a": 13.201, "b": 10.219, "c": 6.661, "beta": 90.41}, "sites": [["Sr", "4e", 0, 0.1003, 0.25], ["Sr", "8f", 0.1235, 0.3712, 0.5393], ["Ga", "8f", 0.2037, 0.1205, 0.9174], ["P", "8f", 0.1194, 0.3231, 0.0224], ["P", "8f", 0.1581, 0.0817, 0.5757]], "relaxed_in": "r²SCAN", "starting_structure": "a calculated one from the Materials Project"}, "ground_state": {"method": "r²SCAN", "program": "our DFT code", "energy_above_hull_meV_per_atom": 0, "magnetic_order": "none"}, "notes_on_the_results": {"notes": ["Charges from +1 to −3 were calculated, in a supercell of 54 atoms whose images lie 10.2 Å apart. There, at one mean-value k-point, away from Γ, VASP relaxed 21 defect structures with PBEsol, and then, with r²SCAN, the best at each charge that the defect held. A relaxation stops, often at its first step in the second functional, once it is predicted to gain under 4 meV more in the first or 8 meV in the second, and that gain is counted. One that runs out of steps may have up to 50 meV left. The size correction (after Kumagai and Oba) uses a static permittivity of 14.8 to 18.5 by axis. Of two sites it is on the one that is lowest at a charge of +1, by 0.02 eV in PBEsol. Its other charges were started only there, and on another site its levels may differ.", "VASP then ran DD-RSH-CAM on five of the defect's structures and on the perfect cell, with the atoms held. Those are the states that were stable in r²SCAN or might become so, and the hybrid hasn't tested any other charge. The valence-band top is the perfect cell's highest level, moved by r²SCAN's step from its k-point to the true top, and the gap of 1.9 eV is DD-RSH-CAM's by our DFT code. DD-RSH-CAM's share of exact exchange falls from 100% at short range to 12% at long range, which is the inverse of the crystal's electronic permittivity, and is half way between at 0.4 Å.", "As the Fermi level rises through the gap, the defect's charge goes from +1 to −1. (+1/−1) lies 0.63 eV above the valence-band top and 1.31 eV below the conduction-band bottom. It takes more than one electron at once (negative U), and there the charge 0 lies 0.11 eV higher.", "Counting from the valence-band top, the study from r²SCAN's energies, in HSE06's gap of 1.8 eV, has (+1/−1) at 0.53 eV. That puts (+1/−1) 1.24 eV below HSE06's conduction-band bottom.", "At a charge of +1, it has 3 P at 2.34 to 2.39 Å and 1 Ga at 3.51 Å, where Sr had 6 P at 3.00 to 3.48 Å and 1 Ga at 3.43 Å (of which 3 P are now 4.08 to 4.30 Å away), and lies 1.2 Å off the site. At a charge of −1, it has 3 P at 2.64 to 3.30 Å and 1 Ga at 3.38 Å, where Sr had 6 P at 3.00 to 3.48 Å and 1 Ga at 3.43 Å (of which 3 P are now 3.38 to 3.69 Å away), and lies 0.4 Å off the site.", "The remaining notes are on the crystal's structure and ground state.", "Learned potentials relaxed some other structures of this formula and put them higher, and DFT didn't calculate them, so one may still be lower."]}, "run_times": {"this_property": ["Our DFT code, r²SCAN DFPT permittivity and Born charges with their ground state (18 atoms, 32 k-points, further k-points of its own for the field's response): 2.0 min on 16 vCPUs (AMD EPYC).", "Our DFT code, RPA@r²SCAN dielectric matrix at one q-point with its ground state (18 atoms, 2 k-points, 1,874 empty bands, 150 eV screening cutoff): 79 s on 16 vCPUs (AMD EPYC).", "Our DFT code, DD-RSH-CAM single point (18 atoms, 36 k-points): 64 s on 32 vCPUs (AMD EPYC).", "Our DFT code, DD-RSH-CAM's screened stand-in single point with band energies (18 atoms, 36 k-points, bands at 4 k-points): 3.6 min on 32 vCPUs (AMD EPYC).", "Our DFT code, r²SCAN single point (18 atoms, 24 k-points): 11 s on 4 vCPUs (AMD EPYC).", "Our DFT code, HSE06 single point with band energies (18 atoms, 36 k-points, bands at 4 k-points): 2.8 min on 32 vCPUs (AMD EPYC).", "Our DFT code, r²SCAN single point with band energies (18 atoms, 50 k-points, bands at 4 k-points): 15 s on 4 vCPUs (AMD EPYC).", "Our DFT code, r²SCAN DFPT Γ-point phonons, permittivity and Born charges with their ground state (18 atoms, 32 k-points, further k-points of its own for the field's response): 2.4 min on 16 vCPUs (AMD EPYC).", "pydefect, finite-size charge corrections, 28 runs: 2 to 4 s each on 4 vCPUs (AMD EPYC), summing to 80 s.", "Its runs, timed or not, include those on the perfect crystal, and the semilocal search for the defect's structures."]}}